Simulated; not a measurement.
{"material": "amorphous Si₀.₇Ta₀.₃O₂.₁₅ on InP", "family": "amorphous insulators on silicon, germanium and other cubic channels", "design": {"channel": "InP", "host": "Si", "guest": "Ta", "share": 0.3, "nitrogen": 0}, "what": "one cell of amorphous Si₀.₇Ta₀.₃O₂.₁₅", "formula": "Ta10O73Si24", "method": "Quenched from the melt with the learned potential PET-MAD, which also gave the vibrations, and relaxed with its cell in r²SCAN (our DFT code). The gap with vibrations is from one snapshot, so its difference from the gap at rest is noisy. A gap is at Γ. It passes over one filled level for every 20 anions, and up to as many empty ones that are spread over fewer than ten atoms. The optical permittivity is from r²SCAN in VASP.", "check_against_measurements": {"summary": "This method failed its check, against internal photoemission from one group on 12 channels and photoemission from seven groups on silicon. Between channels, a change in the insulator's conduction edge over the channel's valence edge was 0.68 eV off (root mean square), where 0.5 was allowed and predicting no change gives 0.70. A change of insulator was 0.69 eV off for electrons, against 0.64, and 0.87 for holes, against 0.92. Without silica, both were about twice as far off as predicting no change. Against internal photoemission, the conduction edges of insulators other than silica lay 0.5 eV too low on silicon, on average, and 0.5 eV too high on germanium. Barriers for holes were 0.7 eV too high on average, and Al₂O₃'s and HfO₂'s on silicon 0.9 to 2.3 eV too high. Nine of the alloy channels weren't compared, SiGe among them. The channel's gap, which the barrier for electrons subtracts, is unchecked, as are the density, the permittivity and the bonds.", "properties": {}}, "caveats": ["By our own rule, a cell is partly crystallised if its cations' strongest Bragg peak is over half a perfect crystal's. Glassy ones have 0.15 to 0.4 of it, and some lie between.", "The hybrid's gaps of these glasses can miss those of real films by about 2 eV either way. Silica's is 9.9 eV against a measured 8.9 (Afanas'ev and Stesmans, 2000)."], "quench_ps": 13.8, "partly_crystallised": false, "density_g_cm3": 3.613, "optical_permittivity_zz": 2.554, "gap_ev": {"r2scan": 4.831, "hse06": 6.006, "dielectric_dependent_pbe0": 8.202, "dielectric_dependent_pbe0_with_vibrations": 7.961}, "cations": {"Si": {"anions_around": 4.042, "median_bond_angstrom": 1.622}, "Ta": {"anions_around": 5.4, "median_bond_angstrom": 1.939}}, "largest_force_left_ev_angstrom": 0.019, "structure_from_learned_potential": {"lattice_angstrom": [[11.932, 0.0, 0.0], [0.0, 11.932, 0.0], [0.0, 0.0, 11.932]], "sites_fractional": [["O", 0.1082, 0.8715, 0.801], ["O", 0.8859, 0.7014, 0.2915], ["O", 0.7865, 0.6581, 0.0746], ["O", 0.0853, 0.5152, 0.7448], ["O", 0.1382, 0.8556, 0.2241], ["O", 0.4506, 0.6638, 0.9528], ["O", 0.3185, 0.0856, 0.0226], ["O", 0.932, 0.569, 0.8938], ["Si", 0.5511, 0.6784, 0.5657], ["O", 0.3724, 0.1312, 0.4697], ["Si", 0.5363, 0.3264, 0.9949], ["O", 0.9845, 0.059, 0.8177], ["O", 0.8679, 0.6853, 0.5469], ["Ta", 0.7857, 0.5654, 0.939], ["Ta", 0.4751, 0.1677, 0.5828], ["O", 0.6848, 0.9164, 0.459], ["Si", 0.4219, 0.0081, 0.0704], ["O", 0.3015, 0.7991, 0.8636], ["O", 0.9057, 0.8667, 0.8883], ["O", 0.3784, 0.289, 0.6846], ["Si", 0.7558, 0.2063, 0.5659], ["Si", 0.2674, 0.8239, 0.1872], ["Si", 0.7837, 0.5822, 0.5276], ["O", 0.5287, 0.2525, 0.2996], ["O", 0.1615, 0.4615, 0.1714], ["O", 0.1094, 0.4529, 0.956], ["Si", 0.3731, 0.7725, 0.9746], ["O", 0.621, 0.2103, 0.5345], ["O", 0.3166, 0.4985, 0.0103], ["O", 0.2009, 0.6961, 0.6919], ["Si", 0.183, 0.8481, 0.3564], ["O", 0.0987, 0.1474, 0.9871], ["O", 0.8254, 0.2694, 0.4624], ["O", 0.4777, 0.9561, 0.3712], ["Ta", 0.9824, 0.6924, 0.4296], ["O", 0.2693, 0.2006, 0.8516], ["Si", 0.8826, 0.8811, 0.0222], ["O", 0.7838, 0.3012, 0.2116], ["O", 0.5245, 0.0155, 0.5708], ["Si", 0.7772, 0.3198, 0.0769], ["O", 0.4814, 0.2719, 0.8848], ["O", 0.478, 0.0784, 0.1827], ["O", 0.4465, 0.3518, 0.5113], ["Ta", 0.8279, 0.377, 0.3482], ["Si", 0.066, 0.5502, 0.8732], ["Si", 0.7054, 0.4104, 0.7097], ["Si", 0.2307, 0.1803, 0.9807], ["O", 0.4442, 0.8822, 0.0122], ["O", 0.9385, 0.9117, 0.6657], ["O", 0.6206, 0.8806, 0.8302], ["Ta", 0.5235, 0.3915, 0.3757], ["O", 0.7873, 0.4495, 0.0508], ["Si", 0.423, 0.5317, 0.9331], ["Ta", 0.6624, 0.984, 0.9395], ["O", 0.4604, 0.5784, 0.5574], ["O", 0.9443, 0.7933, 0.0993], ["O", 0.661, 0.6333, 0.4991], ["O", 0.9723, 0.4055, 0.2821], ["O", 0.6773, 0.4296, 0.366], ["O", 0.4447, 0.4814, 0.294], ["O", 0.0669, 0.601, 0.5418], ["O", 0.3978, 0.5048, 0.8018], ["Si", 0.0497, 0.509, 0.2325], ["Si", 0.1833, 0.7591, 0.8101], ["O", 0.3234, 0.1863, 0.2582], ["O", 0.5324, 0.4614, 0.9774], ["O", 0.5703, 0.6972, 0.6999], ["O", 0.2243, 0.9761, 0.3872], ["O", 0.8034, 0.0803, 0.5737], ["O", 0.8548, 0.5187, 0.4277], ["Si", 0.6673, 0.7704, 0.7603], ["Ta", 0.9447, 0.1208, 0.9578], ["O", 0.2364, 0.2967, 0.0482], ["O", 0.5366, 0.0576, 0.9932], ["O", 0.2977, 0.7799, 0.3147], ["O", 0.7247, 0.6863, 0.8505], ["O", 0.7385, 0.8268, 0.6619], ["O", 0.3348, 0.9454, 0.1782], ["O", 0.9093, 0.8605, 0.444], ["Ta", 0.3544, 0.045, 0.3336], ["O", 0.4534, 0.113, 0.7368], ["O", 0.2606, 0.4954, 0.6162], ["Si", 0.3928, 0.2171, 0.8002], ["O", 0.126, 0.6699, 0.8968], ["Ta", 0.4128, 0.4549, 0.6473], ["O", 0.7457, 0.8959, 0.0407], ["O", 0.1066, 0.7946, 0.4484], ["O", 0.6586, 0.2776, 0.0241], ["O", 0.5727, 0.4166, 0.6853], ["O", 0.9781, 0.5748, 0.1364], ["Si", 0.9843, 0.924, 0.7888], ["Si", 0.5527, 0.9181, 0.4797], ["Ta", 0.8201, 0.9157, 0.5527], ["Si", 0.152, 0.5766, 0.641], ["O", 0.0735, 0.5976, 0.3301], ["Si", 0.4455, 0.2116, 0.2017], ["O", 0.732, 0.4488, 0.8373], ["O", 0.776, 0.0811, 0.9058], ["O", 0.773, 0.4979, 0.6311], ["O", 0.5072, 0.7948, 0.5138], ["O", 0.8799, 0.2532, 0.0146], ["O", 0.2888, 0.7476, 0.0801], ["Si", 0.2067, 0.4288, 0.0484], ["O", 0.4542, 0.293, 0.0975], ["Si", 0.894, 0.6801, 0.1582], ["O", 0.7591, 0.2856, 0.6783], ["O", 0.9318, 0.005, 0.0591]]}, "structure_after_r2scan": {"lattice_angstrom": [[11.858, 0.388, -0.023], [0.388, 11.757, -0.094], [-0.023, -0.094, 12.052]], "sites_fractional": [["O", 0.1079, 0.8791, 0.8089], ["O", 0.8855, 0.7062, 0.2904], ["O", 0.7846, 0.6658, 0.0754], ["O", 0.0805, 0.5197, 0.7446], ["O", 0.1369, 0.8634, 0.2353], ["O", 0.4501, 0.6567, 0.9631], ["O", 0.3071, 0.0751, 0.0201], ["O", 0.9281, 0.5765, 0.8981], ["Si", 0.5426, 0.6835, 0.5687], ["O", 0.3761, 0.1362, 0.4724], ["Si", 0.533, 0.3164, 0.0032], ["O", 0.9624, 0.0571, 0.8026], ["O", 0.8539, 0.7023, 0.5302], ["Ta", 0.7806, 0.5693, 0.9408], ["Ta", 0.4838, 0.1714, 0.5802], ["O", 0.6919, 0.8936, 0.4513], ["Si", 0.4155, 0.0048, 0.076], ["O", 0.3028, 0.7928, 0.8634], ["O", 0.9033, 0.8618, 0.8853], ["O", 0.3926, 0.2938, 0.6906], ["Si", 0.7645, 0.202, 0.5614], ["Si", 0.2649, 0.8276, 0.1893], ["Si", 0.7837, 0.5879, 0.527], ["O", 0.524, 0.2535, 0.3012], ["O", 0.1655, 0.455, 0.1695], ["O", 0.1072, 0.4554, 0.9536], ["Si", 0.3704, 0.7718, 0.9779], ["O", 0.6285, 0.2156, 0.5315], ["O", 0.3131, 0.4929, 0.0075], ["O", 0.1935, 0.6975, 0.6934], ["Si", 0.1915, 0.8466, 0.3625], ["O", 0.0946, 0.1467, 0.959], ["O", 0.8364, 0.2576, 0.4591], ["O", 0.4846, 0.9587, 0.3655], ["Ta", 0.9882, 0.698, 0.4258], ["O", 0.2785, 0.193, 0.8433], ["Si", 0.8872, 0.8818, 0.019], ["O", 0.7961, 0.3036, 0.2108], ["O", 0.5425, 0.0184, 0.5613], ["Si", 0.7741, 0.3232, 0.0794], ["O", 0.4869, 0.2589, 0.8913], ["O", 0.4674, 0.0782, 0.1877], ["O", 0.4484, 0.3552, 0.5147], ["Ta", 0.8371, 0.3715, 0.3508], ["Si", 0.0626, 0.5556, 0.8728], ["Si", 0.7175, 0.4177, 0.7057], ["Si", 0.2265, 0.1745, 0.966], ["O", 0.4427, 0.877, 0.0169], ["O", 0.9409, 0.8857, 0.6642], ["O", 0.6132, 0.8898, 0.8345], ["Ta", 0.5269, 0.3932, 0.3807], ["O", 0.7667, 0.4551, 0.0521], ["Si", 0.4203, 0.5269, 0.9358], ["Ta", 0.6598, 0.9907, 0.9428], ["O", 0.4496, 0.5893, 0.5637], ["O", 0.948, 0.7897, 0.0975], ["O", 0.6527, 0.6277, 0.5033], ["O", 0.9828, 0.399, 0.288], ["O", 0.6812, 0.4219, 0.3675], ["O", 0.446, 0.4892, 0.3029], ["O", 0.0579, 0.6032, 0.545], ["O", 0.3982, 0.5072, 0.8039], ["Si", 0.052, 0.5016, 0.2346], ["Si", 0.1825, 0.7598, 0.8132], ["O", 0.3152, 0.1964, 0.2666], ["O", 0.5303, 0.4512, 0.9797], ["O", 0.5621, 0.7094, 0.7001], ["O", 0.2325, 0.974, 0.3973], ["O", 0.8043, 0.068, 0.5714], ["O", 0.8546, 0.5154, 0.4303], ["Si", 0.6596, 0.7778, 0.7611], ["Ta", 0.9381, 0.1222, 0.9453], ["O", 0.2315, 0.2897, 0.0378], ["O", 0.5283, 0.0566, 0.0036], ["O", 0.3052, 0.775, 0.3099], ["O", 0.7141, 0.6889, 0.8519], ["O", 0.733, 0.8309, 0.6674], ["O", 0.3309, 0.9473, 0.1831], ["O", 0.9256, 0.8654, 0.4392], ["Ta", 0.3527, 0.0495, 0.3373], ["O", 0.4687, 0.1087, 0.7304], ["O", 0.259, 0.4941, 0.6174], ["Si", 0.4032, 0.2119, 0.7992], ["O", 0.1239, 0.6729, 0.8967], ["Ta", 0.4165, 0.4606, 0.6495], ["O", 0.7499, 0.9032, 0.0417], ["O", 0.1214, 0.7841, 0.4497], ["O", 0.6569, 0.2685, 0.0413], ["O", 0.5832, 0.4294, 0.6798], ["O", 0.9732, 0.566, 0.1406], ["Si", 0.9773, 0.9184, 0.7859], ["Si", 0.5591, 0.9145, 0.4724], ["Ta", 0.8228, 0.8994, 0.5503], ["Si", 0.1468, 0.5783, 0.643], ["O", 0.0783, 0.5943, 0.3289], ["Si", 0.4359, 0.2158, 0.2075], ["O", 0.7426, 0.4485, 0.8347], ["O", 0.7678, 0.0888, 0.908], ["O", 0.7851, 0.51, 0.6359], ["O", 0.5011, 0.801, 0.5106], ["O", 0.8777, 0.2601, 0.0086], ["O", 0.2794, 0.7555, 0.0771], ["Si", 0.2052, 0.4254, 0.0442], ["O", 0.4449, 0.2921, 0.101], ["Si", 0.8923, 0.6821, 0.1583], ["O", 0.7722, 0.2882, 0.6695], ["O", 0.9394, 0.0059, 0.047]]}, "run_times": ["r²SCAN and HSE06 on the channel's crystal in our DFT code (8 atoms): 28 s on 16 vCPUs (AMD EPYC).", "melt, quench and vibrations of the glass with PET-MAD, 6 runs (107 atoms): 2,480 to 3,565 s each on 4 vCPUs (AMD EPYC).", "r²SCAN relaxation of the glass in our DFT code, 6 runs (107 atoms): 156 to 542 s each on 16 vCPUs (Intel Xeon).", "levels of the glass in our DFT code, once with HSE06 and twice with dielectric-dependent PBE0, 6 runs (107 atoms): 221 to 719 s each on 16 vCPUs (AMD EPYC, Intel Xeon).", "melt and quench of the insulator on the channel with PET-MAD, 10 runs (248 atoms): 634 to 2,780 s each on 16 vCPUs (AMD EPYC, Intel Xeon).", "r²SCAN relaxation of the stack in our DFT code, 10 runs (248 atoms): 253 to 411 s each on 16 vCPUs (AMD EPYC, Intel Xeon)."]}